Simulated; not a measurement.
{"formula": "FePO4·2H2O", "space_group": "P2_1/c", "property": "orbital make-up of the electronic states", "method": {"name": "r²SCAN+U (U = 2.5 eV on Fe), with Löwdin's projections of the states", "program": "our DFT code", "known_error": "In our tests on eleven compounds of Cr to Ni, VASP's U, which acts on other orbitals than our DFT code's, gave the d states 1 to 9 points more of the valence edge, in one made the lowest empty state another band's, and moved the d states' centre up by up to 0.4 eV and the anion's p down by up to 0.6 in the five where those were compared, while another choice of orbitals often changes a share by 10 to 60% of itself."}, "notes": ["Our DFT code projects the states on free atoms' orbitals, made orthogonal by Löwdin's method, and our own script averages over energy, so counts and shares are approximate.", "A shell's centre is the mean energy of the middle 80% of its filled states, over all its element's atoms, and its marks are the means around their 10% and 90% points. Its count includes its share of the bonds, so a formally empty shell has one too.", "What a shell has below the lowest energy that is counted, as in the 2s bands of N, O and F, is left out, so its count can be short.", "Energies are from the valence-band top, and states are counted down to −12 eV. A shell may have gaps between its marks, so its centre is a mean and needn't be a level. Weight in a distant band can pull a mark far out, and the centre too.", "The U lowers the filled states of the shell that it acts on and raises the empty ones, so these figures depend on its size.", "The shares of the highest filled and the lowest empty state are means over any states that are degenerate with them. Those within 0.3 eV can differ, since a flatter band nearby can outweigh that state.", "The rest of the states lies in shells that aren't named, such as most elements' outer s, or in no orbital, as between the atoms. Most metals' empty p shells aren't projected on, so their neighbours' counts and shares take in part of that weight.", "The remaining notes are on the crystal's structure and ground state.", "In our tests on oxides, the gap in r²SCAN with a U missed measured ones by 0.5 eV on average, and was about as often too wide as too narrow.", "r²SCAN+U can choose the wrong magnetic order, or give one to a crystal that really has none."], "caution": "The crystal's structure or ground state is in some doubt; see the notes after the results.", "structure": {"cell": {"a": 5.26, "b": 10.019, "c": 9.917, "beta": 119.45}, "sites": [["Fe", "4e", 0.1245, 0.1749, 0.2097], ["H", "4e", 0.0898, 0.0372, 0.7471], ["H", "4e", 0.3483, 0.1567, 0.519], ["H", "4e", 0.3618, 0.5582, 0.2958], ["H", "4e", 0.4072, 0.6846, 0.0239], ["P", "4e", 0.2625, 0.6432, 0.673], ["O", "4e", 0.0591, 0.6721, 0.7402], ["O", "4e", 0.1438, 0.7081, 0.5124], ["O", "4e", 0.1488, 0.5575, 0.2506], ["O", "4e", 0.2869, 0.0093, 0.1632], ["O", "4e", 0.4036, 0.1398, 0.4399], ["O", "4e", 0.4342, 0.2038, 0.7181]], "relaxed_in": "r²SCAN+U (U = 2.5 eV on Fe)", "starting_structure": "a measured one from the Crystallography Open Database"}, "values": {"filled_shells": {"Fe 3d": {"electrons_per_atom": 5.6, "centre_eV": -5.56, "lower_mark_eV": -7.5, "upper_mark_eV": -1.7}, "H 1s": {"electrons_per_atom": 0.3, "centre_eV": -6.8, "lower_mark_eV": -7.8, "upper_mark_eV": -4.0}, "P 3p": {"electrons_per_atom": 1.0, "centre_eV": -4.79, "lower_mark_eV": -6.7, "upper_mark_eV": -2.2}, "O 2p": {"electrons_per_atom": 5.1, "centre_eV": -2.99, "lower_mark_eV": -7.1, "upper_mark_eV": -0.4}}, "shares_within_0.3_eV_of_the_valence_band_top_percent": {"O 2p": 92, "Fe 3d": 6, "the rest": 2}, "shares_within_0.3_eV_of_the_conduction_band_bottom_percent": {"Fe 3d": 91, "O 2p": 8, "the rest": 1}, "shares_of_the_highest_filled_state_percent": {"O 2p": 93, "Fe 3d": 5, "the rest": 2}, "shares_of_the_lowest_empty_state_percent": {"Fe 3d": 93, "O 2p": 4, "P 3p": 1, "H 1s": 1, "the rest": 1}}, "ground_state": {"method": "r²SCAN+U", "program": "our DFT code", "energy_above_hull_meV_per_atom": 0, "magnetic_order": "antiferromagnetic"}, "notes_on_the_results": {"notes": ["The remaining notes are on the crystal's structure and ground state.", "The crystal's relaxation moved far from the starting structure."]}, "run_times": {"this_property": ["Our DFT code, r²SCAN+U single point with density of states (48 atoms, 45 k-points, 462-point k-mesh for the density of states, spin-polarised): 3.9 min on 16 vCPUs (AMD EPYC)."]}}